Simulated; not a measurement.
{"formula": "K2NaCo(NO2)6", "space_group": "Fm-3", "property": "orbital make-up of the electronic states", "method": {"name": "r²SCAN+U (U = 2.3 eV on Co), with Löwdin's projections of the states", "program": "our DFT code", "known_error": "In our tests on eleven compounds of Cr to Ni, VASP's U, which acts on other orbitals than our DFT code's, gave the d states 1 to 9 points more of the valence edge, in one made the lowest empty state another band's, and moved the d states' centre up by up to 0.4 eV and the anion's p down by up to 0.6 in the five where those were compared, while another choice of orbitals often changes a share by 10 to 60% of itself."}, "notes": ["Our DFT code projects the states on free atoms' orbitals, made orthogonal by Löwdin's method, and our own script averages over energy, so counts and shares are approximate.", "A shell's centre is the mean energy of the middle 80% of its filled states, over all its element's atoms, and its marks are the means around their 10% and 90% points. Its count includes its share of the bonds, so a formally empty shell has one too.", "What a shell has below the lowest energy that is counted, as in the 2s bands of N, O and F, is left out, so its count can be short.", "Energies are from the valence-band top, and states are counted down to −12 eV, or −17 for K 3p. A shell may have gaps between its marks, so its centre is a mean and needn't be a level. Weight in a distant band can pull a mark far out, and the centre too.", "The U lowers the filled states of the shell that it acts on and raises the empty ones, so these figures depend on its size.", "The shares of the highest filled and the lowest empty state are means over any states that are degenerate with them. Those within 0.3 eV can differ, since a flatter band nearby can outweigh that state.", "The rest of the states lies in shells that aren't named, such as most elements' outer s, or in no orbital, as between the atoms. Most metals' empty p shells aren't projected on, so their neighbours' counts and shares take in part of that weight.", "The remaining notes are on the crystal's structure and ground state.", "In a compound of low-spin Fe, Co or Ni without moments, the gap in r²SCAN+U can be too wide as well as too narrow."], "values": {"filled_shells": {"K 3p": {"electrons_per_atom": 6.0, "centre_eV": -11.68, "lower_mark_eV": -11.8, "upper_mark_eV": -11.3}, "Co 3d": {"electrons_per_atom": 7.5, "centre_eV": -1.96, "lower_mark_eV": -4.8, "upper_mark_eV": -1.1}, "N 2p": {"electrons_per_atom": 2.6, "centre_eV": -7.12, "lower_mark_eV": -9.5, "upper_mark_eV": -4.3}, "O 2p": {"electrons_per_atom": 4.5, "centre_eV": -3.56, "lower_mark_eV": -8.3, "upper_mark_eV": -0.7}}, "shares_within_0.3_eV_of_the_valence_band_top_percent": {"O 2p": 75, "N 2p": 14, "the rest": 11}, "shares_within_0.3_eV_of_the_conduction_band_bottom_percent": {"O 2p": 38, "N 2p": 35, "Co 3d": 18, "the rest": 9}, "shares_of_the_highest_filled_state_percent": {"O 2p": 74, "N 2p": 15, "the rest": 11}, "shares_of_the_lowest_empty_state_percent": {"N 2p": 31, "O 2p": 31, "Co 3d": 25, "the rest": 12}}, "structure": {"cell": {"a": 10.186}, "sites": [["K", "8c", 0.25, 0.25, 0.25], ["Na", "4a", 0, 0, 0], ["Co", "4b", 0.5, 0.5, 0.5], ["N", "24e", 0.3084, 0, 0], ["O", "48h", 0, 0.1047, 0.2474]], "relaxed_in": "r²SCAN+U (U = 2.3 eV on Co)", "starting_structure": "a calculated one from the Materials Cloud three-dimensional crystals database, as copied in the data set Massive Atomic Diversity"}, "ground_state": {"method": "r²SCAN+U", "program": "our DFT code", "energy_above_hull_meV_per_atom": 99, "magnetic_order": "none"}, "notes_on_the_results": {"notes": ["The highest energy at which K 3p holds most of the states is −11.54 eV, with no empty range between that and the next filled states."]}, "run_times": {"this_property": ["Our DFT code, r²SCAN+U single point with density of states (22 atoms, 5×5×5 k-mesh, 10×10×10 k-mesh for the density of states): 17 s on 16 vCPUs (AMD EPYC)."]}}